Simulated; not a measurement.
{"formula": "WMoFeB2", "space_group": "Imm2", "property": "magnetic ground state among collinear orders", "method": {"name": "r²SCAN", "program": "dft", "known_error": "On metals of V to Ni other than oxides and halides in our tests, it told rightly whether a magnet has a net moment or is an antiferromagnet in 82 of 96, made strong magnets' net moments 14% too large on average, and gave moments to 13 of 22 that have no magnetic order. Its competing phases and elements may have used any of our builds. Put on one zero, their energies agreed within 0.13 meV per atom in nine of ten, but about one magnetic run in fifty ended in another state."}, "notes": ["The moments are spins alone, and a site's is that within a sphere whose radius is about 0.4 of its atom's shortest bond.", "The values with spin–orbit coupling rest on a further run, with no atom moved and the spins started along c. All the others leave it out.", "r²SCAN puts the magnetic metals Cr, Fe and Co too low in energy beside many of their compounds, so one that has been made can seem unstable, most of all where that element is among its competing phases.", "Plain r²SCAN's moments in the antiferromagnetic metals that we tested were about right where the measured ones are large, but 1 to 2 μB too high where those are about 2 μB or less. Plain r²SCAN also gives moments, small or large, to many metals that have no magnetic order."], "caution": "Some of these results are doubtful; see the notes after them.", "structure": {"cell": {"a": 3.12, "b": 4.643, "c": 7.141}, "sites": [["W", "2a", 0, 0, 0], ["Mo", "2a", 0, 0, 0.4066], ["Fe", "2b", 0, 0.5, 0.204], ["B", "4d", 0, 0.3035, 0.7036]], "relaxed_in": "r²SCAN", "starting_structure": "a calculated one from the Open Quantum Materials Database"}, "values": {"magnetic_order": "antiferromagnetic", "kind_of_order_is_decided_in_this_method": true, "net_moment_μB_per_formula_unit": 0.0, "site_moments_μB": {"W": [0.03, -0.03], "Mo": [0.08, -0.08], "Fe": [1.72, -1.72]}, "with_spin_orbit": {"sizes_of_spin_moments_μB": {"Fe": 1.73}}, "without_it_on_the_same_k_points": {"sizes_of_spin_moments_μB": {"Fe": 1.73}}, "list_of_orders": [{"order": "the ground state's order (spins opposed in none of the Fe–Fe pairs at 3.12 Å, half at 4.54 Å, all at 4.63 Å and all at 7.16 Å)", "energy_meV_per_magnetic_atom": -0.9}, {"order": "parallel spins", "energy_meV_per_magnetic_atom": 0}, {"order": "spins opposed in none of the Fe–Fe pairs at 3.12 Å, half at 4.54 Å, all at 4.63 Å and none at 7.16 Å", "energy_meV_per_magnetic_atom": 3.6}, {"order": "spins opposed in none of the Fe–Fe pairs at 3.12 Å, half at 4.54 Å, none at 4.63 Å and all at 7.16 Å", "energy_meV_per_magnetic_atom": 10.5}, {"order": "spins opposed in all of the Fe–Fe pairs at 3.12 Å, half at 4.54 Å, all at 4.63 Å and none at 7.16 Å", "energy_meV_per_magnetic_atom": 47}]}, "ground_state": {"method": "r²SCAN", "program": "dft", "energy_above_hull_meV_per_atom": 26}, "notes_on_the_results": {"notes": ["By their coarse meshes of k-points, the list's energies can be several meV off.", "Spins are parallel out to 3.12 Å, and opposed in half of the Fe–Fe pairs at 4.54 Å and in all at 4.64 Å. The spins form alternating (011) layers, 3.9 Å apart.", "This is the lowest state found from 15 collinear starts. The list's distances and energies, per Fe, are from rougher runs with fewer k-points, on the structure relaxed from parallel spins. With the two compared states relaxed and with the full k-points, this state lies 6.0 meV per Fe below parallel spins. The list leaves out further states, from +15.3 up.", "In its magnetic order, a distortion strains the crystal by up to 0.3% and shifts atoms by up to 0.01 Å, which is averaged out in the structure that is given."]}}